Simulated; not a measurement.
{"reaction": "Ta(OEt)5 → Ta(OEt)4 + OEt", "what": "Loss of OEt from pentaethoxotantalum as a radical, in the gas", "ligands": {"OEt": "ethoxo"}, "about": "Each species is calculated as one uncharged molecule in vacuum, in its lowest form found, whatever its form in a real solid, liquid or vapour. Molecules are chosen to fill series, and some have never been made.", "series": ["Loss of OEt from M(OEt)5 as a radical, in the gas", "Loss of X from TaX5 as a radical, in the gas", "Loss of OEt from Ta(OEt)Z4 as a radical, in the gas"], "method": {"program": "The DFT code, in Gaussian basis sets, with all electrons and scalar relativity (X2C).", "structures": "Shapes, conformers and spins were searched with the learned potential OrbMol-v2. The lowest few of each spin were then relaxed in PBE0-D3(BJ), which also gave the harmonic vibrations. That used x2c-TZVPPall on C and H, and the energies' basis on other atoms.", "energies": "Single points on those structures, each with a search for lower electronic states, in x2c-TZVPPall (quadruple zeta from K on) with added diffuse functions, and with no counterpoise correction. Open shells are unrestricted, and so is a singlet where that lowers it. Each species has the spin that is lowest in ωB97M-V, which is the main method. ωB97M(2) is a double hybrid. Its second-order term can fail badly for a partly filled d shell, above all in the first row.", "thermal_terms": "An ideal gas at 1 bar, of rigid rotors with PBE0-D3(BJ)'s unscaled harmonic vibrations. The entropy of modes under about 100 cm⁻¹ is damped by Grimme's formula. Only one conformer counts, so entropies and free energies of floppy molecules are rough. All the methods share these terms, and the spin–orbit shift.", "charges_and_bond_orders": "Intrinsic charges and spin populations come from the DFT code's own form of intrinsic atomic orbitals, and bond orders are Wiberg–Mayer indices in similar orbitals.", "spin_orbit_coupling": "Its shift is that of self-consistent two-component PBE0, in a triple-zeta basis with spin–orbit core potentials on heavy atoms. A light degenerate radical has its first-order lowering instead, and a free F, Cl or Br atom has its hydride's shift plus that lowering (an atom's from the DFT code's built-in PBE atom)."}, "check_against_measurements": "This reaction counts as unchecked, as the check had too few cases like it. On 30 measured transition metals' bond enthalpies (nearly all to F, Cl or methyl, and none of them to Zr or Hf), ωB97M-V is off by a mean of 18 kJ/mol (4.8%), and passes the marks that were set beforehand.", "check_of_the_search": "Of 139 random reactions that were searched again, with 2.5 times the effort and other random starts, 0 of 263 species and 2 of 32 saddles came out over 4 kJ/mol lower. The largest fall in a barrier was 41 kJ/mol (13%). The reaction enthalpies moved by a mean of 0.1 kJ/mol (0.04%). That leaves out 1 whose repeat hadn't ended.", "products_less_reactants": {"enthalpy_at_298_K_kJ_per_mol": {"ωB97M-V": 428.8, "PBE0-D3(BJ)": 412.7, "r²SCAN-D4": 415.9, "ωB97M(2)": 443.0}, "agreement": "The 4 values agree on its sign. They span 30 kJ/mol, or 7% of ωB97M-V's.", "its_parts_kJ_per_mol": {"ωB97M-V electronic energy": 444.5, "spin–orbit shift": -0.7, "PBE0-D3(BJ) zero-point energy": -18.4, "heating to 298 K": 3.5}, "PBE0-D3(BJ)_entropy_at_298_K_J_per_mol_K": 222, "ωB97M-V_Gibbs_energy_at_1_bar_kJ_per_mol": {"298 K": 363, "500 K": 317, "700 K": 272}, "D3(BJ)_dispersion's_part_of_PBE0's_value_kJ_per_mol": 19.7}, "the_broken_bond_in_PBE0-D3(BJ)": {"ligand": "OEt", "distances_Å": {"Ta–O": 1.917}, "bond_order": 0.89, "relaxed_force_constant_N_per_m": 325, "ligand's_intrinsic_charge_e": -0.38, "ligand's_Bader_charge_e": -0.61, "electronic_energy_to_part_the_unrelaxed_fragments_kJ_per_mol": 528, "their_relaxation_afterwards_kJ_per_mol": {"the rest": -94, "the ligand": -6}}, "ceilings_on_the_rate": {"method": "A rough ceiling, as no path was searched: the equilibrium constant, times the rate at which the two products would rejoin if every collision of hard spheres 5 Å across did so, and at most kT/h. A barrier to rejoining, a change of spin or the need to line up makes the real rate lower, perhaps by powers of ten. It's the forward rate alone, in the high-pressure limit, so a small molecule at a reactor's pressure can be far slower, and a surface far faster. The rates aren't checked against measurements, and an error of 10 kJ/mol changes one 8-fold at 300 °C. The methods share their entropies, whose error can be tenfold too, and isn't in the spread.", "200 °C": {"log10_of_the_rate_per_s": {"ωB97M-V": -25.9, "PBE0-D3(BJ)": -24.1, "r²SCAN-D4": -24.5, "ωB97M(2)": -27.4}, "spread_across_methods_in_powers_of_ten": 3.3, "in_ωB97M-V": {"set_by": "the products' parting", "ΔH_kJ_per_mol": 428, "log10_of_the_prefactor_of_exp(−ΔH/RT)_per_s": 21.4}}, "300 °C": {"log10_of_the_rate_per_s": {"ωB97M-V": -17.6, "PBE0-D3(BJ)": -16.2, "r²SCAN-D4": -16.5, "ωB97M(2)": -18.9}, "spread_across_methods_in_powers_of_ten": 2.8, "in_ωB97M-V": {"set_by": "the products' parting", "ΔH_kJ_per_mol": 427, "log10_of_the_prefactor_of_exp(−ΔH/RT)_per_s": 21.3}}, "400 °C": {"log10_of_the_rate_per_s": {"ωB97M-V": -11.8, "PBE0-D3(BJ)": -10.6, "r²SCAN-D4": -10.8, "ωB97M(2)": -12.9}, "spread_across_methods_in_powers_of_ten": 2.4, "in_ωB97M-V": {"set_by": "the products' parting", "ΔH_kJ_per_mol": 426, "log10_of_the_prefactor_of_exp(−ΔH/RT)_per_s": 21.2}}}, "species": [{"species": "Ta(OEt)5", "name": "pentaethoxotantalum", "formula": "C10H25O5Ta", "spin": "singlet", "starts_relaxed": {"by the learned potential": 56, "by DFT, until clearly higher": 2}, "in_PBE0-D3(BJ)": {"bonds_to_the_centre": [{"ligand": "OEt", "count": 4, "distances_Å": {"Ta–O": 1.912}, "bond_order": 0.9, "relaxed_force_constant_N_per_m": 333, "ligand's_intrinsic_charge_e": -0.38}, {"ligand": "OEt", "count": 1, "distances_Å": {"Ta–O": 1.892}, "bond_order": 0.94, "relaxed_force_constant_N_per_m": 379, "ligand's_intrinsic_charge_e": -0.35}], "angles_degrees": {"O–Ta–O": [86, 87, 90, 91, 92, 95, 119, 122, 173]}, "centre's_charge_e": {"intrinsic": 1.83, "Bader": 3.01}, "dipole_moment_D": 1.16, "highest_filled_level_eV": -7.57, "orbital_gap_eV": 7.32, "zero_point_energy_kJ_per_mol": 924.0, "entropy_at_298_K_J_per_mol_K": 685, "strongest_harmonic_infrared_bands_[cm⁻¹,km/mol]": [[570, 363], [1106, 243], [1143, 671], [1175, 997], [3126, 249]], "atoms_Å": "Ta 0.000 0.000 0.000; C -3.461 -1.423 0.446; C -2.456 -1.678 -0.654; O -1.619 -0.565 -0.845; H -4.126 -2.281 0.567; H -2.953 -1.248 1.397; H -4.068 -0.545 0.217; H -1.851 -2.560 -0.418; H -2.972 -1.873 -1.600; C 1.082 -3.160 2.527; C -0.114 -2.308 2.164; O 0.096 -1.640 0.961; H 1.972 -2.538 2.639; H 1.277 -3.900 1.750; H 0.904 -3.684 3.469; H -0.306 -1.566 2.950; H -1.010 -2.937 2.079; C -1.713 2.417 2.397; C -0.246 2.201 2.104; O -0.003 0.878 1.699; H -2.312 2.247 1.500; H -2.056 1.730 3.172; H -1.891 3.440 2.739; H 0.352 2.391 3.002; H 0.091 2.895 1.326; C 1.859 -0.206 -3.310; C 2.291 0.387 -1.990; O 1.639 -0.241 -0.913; H 2.072 -1.276 -3.341; H 0.786 -0.065 -3.459; H 2.386 0.276 -4.136; H 3.368 0.259 -1.846; H 2.071 1.461 -1.967; C -0.738 3.084 -2.757; C -1.263 2.503 -1.462; O -0.311 1.687 -0.857; H -1.489 3.729 -3.219; H 0.160 3.677 -2.576; H -0.489 2.288 -3.460; H -2.167 1.909 -1.651; H -1.538 3.313 -0.775"}}, {"species": "Ta(OEt)4", "name": "tetraethoxotantalum", "formula": "C8H20O4Ta", "spin": "doublet", "⟨S²⟩_in_ωB97M-V": 0.752, "starts_relaxed": {"by the learned potential": 56, "by DFT, until clearly higher": 2}, "in_PBE0-D3(BJ)": {"bonds_to_the_centre": [{"ligand": "OEt", "count": 3, "distances_Å": {"Ta–O": 1.888}, "bond_order": 0.98, "relaxed_force_constant_N_per_m": 378, "ligand's_intrinsic_charge_e": -0.35}, {"ligand": "OEt", "count": 1, "distances_Å": {"Ta–O": 1.901}, "bond_order": 0.94, "relaxed_force_constant_N_per_m": 327, "ligand's_intrinsic_charge_e": -0.38}], "angles_degrees": {"O–Ta–O": [93, 94, 97, 144, 145]}, "centre's_charge_e": {"intrinsic": 1.44, "Bader": 2.48}, "centre's_intrinsic_spin_population": 0.96, "dipole_moment_D": 1.56, "highest_filled_level_eV": -4.54, "orbital_gap_eV": 3.37, "zero_point_energy_kJ_per_mol": 736.4, "entropy_at_298_K_J_per_mol_K": 628, "strongest_harmonic_infrared_bands_[cm⁻¹,km/mol]": [[540, 238], [1167, 660], [1176, 454], [1187, 468], [3013, 224]], "atoms_Å": "Ta 0.000 0.000 0.000; C 0.799 -0.480 3.753; C -0.475 -0.830 3.015; O -0.563 -0.156 1.795; H 0.845 0.593 3.947; H 1.674 -0.755 3.163; H 0.841 -1.007 4.709; H -1.349 -0.559 3.617; H -0.527 -1.911 2.840; C 1.539 -1.669 -3.588; C 1.324 -1.903 -2.110; O 0.456 -0.943 -1.586; H 1.983 -0.686 -3.759; H 2.207 -2.427 -4.002; H 0.590 -1.713 -4.125; H 2.284 -1.865 -1.579; H 0.901 -2.901 -1.945; C -1.621 2.535 -2.129; C -2.169 1.146 -1.880; O -1.662 0.580 -0.706; H -0.536 2.505 -2.258; H -2.059 2.962 -3.034; H -1.848 3.194 -1.290; H -1.929 0.490 -2.726; H -3.260 1.184 -1.792; C 3.301 1.303 -1.344; C 2.843 1.390 0.095; O 1.783 0.523 0.365; H 4.135 1.986 -1.520; H 2.489 1.568 -2.024; H 3.629 0.290 -1.585; H 2.540 2.417 0.332; H 3.669 1.136 0.769"}}, {"species": "OEt", "name": "ethoxyl radical", "formula": "C2H5O", "smiles": "CC[O]", "spin": "doublet", "⟨S²⟩_in_ωB97M-V": 0.754}], "run_times": ["search over shapes, conformers and spins, with the learned potential OrbMol-v2, 3 runs (8 to 41 atoms): 22 to 903 s each on 4 vCPUs (AMD EPYC, Intel Xeon).", "PBE0-D3(BJ) relaxations and vibrations, in the DFT code, 2 runs (33 to 41 atoms): 757 to 1,268 s each on 16 vCPUs (AMD EPYC).", "single points in four functionals, with PBE0's charges and bond orders, in the DFT code, 2 runs (33 to 41 atoms): 231 to 363 s each on 16 vCPUs (AMD EPYC).", "PBE0-D3(BJ) relaxations and vibrations, in the DFT code (8 atoms): 45 s on 4 vCPUs (AMD EPYC).", "single points in four functionals, with PBE0's charges and bond orders, in the DFT code (8 atoms): 31 s on 4 vCPUs (AMD EPYC).", "PBE0 single points without and with spin–orbit coupling, in the DFT code, 2 runs (33 to 41 atoms): 17 to 157 s each on 16 vCPUs (AMD EPYC).", "PBE0 single points without and with spin–orbit coupling, in the DFT code (8 atoms): 19 s on 4 vCPUs (AMD EPYC).", "PBE0-D3(BJ) single points of the two unrelaxed fragments, in the DFT code (33 atoms): 38 s on 16 vCPUs (AMD EPYC)."]}